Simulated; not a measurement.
{"formula": "LaPdScSe3", "space_group": "P2_1/m", "property": "orbital make-up of the electronic states", "method": {"name": "r²SCAN, with Löwdin's projections of the states", "program": "our DFT code", "known_error": "In our tests on 61 crystals, our DFT code and VASP agreed within 0.05 eV on a centre and 1 point on a share nine times in ten, but another choice of orbitals often changes a share by 10 to 60% of itself, and typically moves a centre by 0.1 eV, or by 0.3 for an early metal's d and 0.7 for a metal's p."}, "notes": ["Our DFT code projects the states on free atoms' orbitals, made orthogonal by Löwdin's method, and our own script averages over energy, so counts and shares are approximate.", "A shell's centre is the mean energy of the middle 80% of its filled states, over all its element's atoms, and its marks are the means around their 10% and 90% points. Its count includes its share of the bonds, so a formally empty shell has one too.", "Energies are from the Fermi level, and states are counted down to −12 eV, or −17 for La 5d, Sc 3d and Se 4p. A shell may have gaps between its marks, so its centre is a mean and needn't be a level. Weight in a distant band can pull a mark far out, and the centre too.", "Densities of states are of both spins, and are converged to about 5%, except beside narrow peaks and in dips. Those at the Fermi level are averaged over about 0.1 eV, so beside a steep edge they take in its tail.", "The rest of the states lies in shells that aren't named, such as most elements' outer s, or in no orbital, as between the atoms. Most metals' empty p shells aren't projected on, so their neighbours' counts and shares take in part of that weight.", "The d shells of La and Sc are wide enough to take in part of the neighbours' states, so their weight in the filled states and at the Fermi level can be too high.", "The f shell of La is empty in the free atom, so its count is mixed in from other states, and its weight in the filled states and at the Fermi level depends much on the projection.", "These states are calculated without spin–orbit coupling, which would split Se 4p."], "caution": "The crystal's structure or ground state is in some doubt; see the notes after the results.", "structure": {"cell": {"a": 7.57, "b": 3.976, "c": 9.378, "beta": 105.2}, "sites": [["La", "2e", 0.2262, 0.25, 0.2886], ["Pd", "2e", 0.0987, 0.25, 0.5985], ["Sc", "2e", 0.6908, 0.25, 0.1728], ["Se", "2e", 0.0747, 0.25, 0.8612], ["Se", "2e", 0.5723, 0.25, 0.8643], ["Se", "2e", 0.7027, 0.25, 0.4601]], "relaxed_in": "r²SCAN", "starting_structure": "a calculated one from the Alexandria database"}, "values": {"filled_shells": {"La 5d": {"electrons_per_atom": 1.9, "centre_eV": null, "lower_mark_eV": null, "upper_mark_eV": -1.1}, "La 4f": {"electrons_per_atom": 0.2, "centre_eV": -2.22, "lower_mark_eV": -4.4, "upper_mark_eV": -0.6}, "Pd 4d": {"electrons_per_atom": 9.3, "centre_eV": -2.48, "lower_mark_eV": -4.5, "upper_mark_eV": -0.9}, "Sc 3d": {"electrons_per_atom": 1.7, "centre_eV": null, "lower_mark_eV": null, "upper_mark_eV": -1.2}, "Se 4p": {"electrons_per_atom": 4.6, "centre_eV": -3.56, "lower_mark_eV": -5.1, "upper_mark_eV": -1.5}}, "states_at_the_fermi_level_per_eV_per_atom": 0.035, "mean_states_per_eV_per_atom_in_ranges_from_the_fermi_level": {"−1.5 to 0 eV": 0.49, "−0.3 to 0 eV": 0.067, "0 to 0.3 eV": 0.035, "0 to 1.5 eV": 0.29}, "shares_at_the_fermi_level_percent": {"Se 4p": 29, "Pd 4d": 27, "Sc 3d": 17, "La 5d": 17, "La 4f": 4, "the rest": 6}, "states_at_the_fermi_level_per_eV_per_atom_of_its_element": {"La 5d": 0.036, "La 4f": 0.008, "Pd 4d": 0.057, "Sc 3d": 0.037, "Se 4p": 0.021}}, "ground_state": {"method": "r²SCAN", "program": "our DFT code", "energy_above_hull_meV_per_atom": 40, "magnetic_order": "none"}, "notes_on_the_results": {"notes": ["Part of La 5d lies far down, among the s bands, which pull its lower mark down to −10.9 eV, and can pull its centre too, which comes out at −3.84 eV, so neither is given as a value.", "Part of Sc 3d lies far down, among the s bands, which pull its lower mark down to −8.4 eV, and can pull its centre too, which comes out at −3.17 eV, so neither is given as a value.", "Within 1.5 eV of the Fermi level the density of states, per eV and atom and averaged over about 0.1 eV, is highest (1.07) at the upper end of that range. Within 1.5 eV of the Fermi level it is lowest (0.026) at +0.05 eV.", "The remaining notes are on the crystal's structure and ground state.", "The ground state's bands, in r²SCAN, touch or overlap only slightly, and that functional can close a real gap."]}, "run_times": {"this_property": ["Our DFT code, r²SCAN single point with density of states (12 atoms, 180 k-points, 1,224-point k-mesh for the density of states): 56 s on 16 vCPUs (AMD EPYC)."]}}